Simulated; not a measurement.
{"formula": "Cs2NaErCl6", "space_group": "Fm-3m", "property": "point defect", "of": {"defect": "Ni on Er's site"}, "method": {"name": "r²SCAN+rVV10 supercell at one k-point, searched from several starting structures in PBEsol, corrected for its size, and set against HSE06's band edges", "program": "VASP 6.6.1, with our DFT code for the band edges and the permittivity, and pydefect 0.10.1 for the correction", "known_error": "Twenty-nine levels of Ti to Cu, nearly all in tetrahedral semiconductors, were 0.2 eV from measured ones on average, but both in gaps of over 3.5 eV were 0.8 too high; formation energies were 0.5 eV off for Schottky and Frenkel pairs, nearly all in halides, and a like calculation of neutral oxygen vacancies was 0.8 eV off."}, "notes": ["Charges from +3 to −3 were calculated, in a supercell of 50 atoms whose images lie 10.6 Å apart. There, at one mean-value k-point, away from Γ, VASP relaxed 31 defect structures with PBEsol, and then, with r²SCAN+rVV10, the best at each charge that the defect held. A relaxation stops, often at its first step in the second functional, once it is predicted to gain under 4 meV more in the first or 8 meV in the second, and that gain is counted. One that runs out of steps may have up to 50 meV left. The size correction (after Kumagai and Oba) uses a static permittivity of 7.1.", "Only the nearest neighbours are listed, so longer bonds may be left out.", "The remaining notes are on the crystal's structure and ground state.", "Er is calculated as trivalent, with its 4f electrons held in the core, so their moment and levels are left out. Its PAW file is pslibrary's, regenerated with an added f projector that was set by agreement with VASP.", "The gap in r²SCAN+rVV10 is usually too narrow, but the 4f levels that are left out, above all Pr's and Tb's, can really lie inside a wide gap, and make the real one narrower still."], "caution": "Some of these results are doubtful; see the notes after them.", "structure": {"cell": {"a": 10.59}, "sites": [["Cs", "8c", 0.25, 0.25, 0.25], ["Na", "4a", 0, 0, 0], ["Er", "4b", 0.5, 0.5, 0.5], ["Cl", "24e", 0.2555, 0, 0]], "relaxed_in": "r²SCAN+rVV10", "starting_structure": "a calculated one from the Materials Project"}, "values": {"stable_charges": null, "transition_levels": null, "formation_energy_with_fermi_level_at_valence_band_top_eV": null, "formation_energy_with_fermi_level_in_mid_gap_eV": null}, "ground_state": {"method": "r²SCAN+rVV10", "program": "our DFT code", "energy_above_hull_meV_per_atom": 0, "magnetic_order_without_4f_moments": "none"}, "notes_on_the_results": {"notes": ["The band edges are HSE06's, by our DFT code, 6.7 eV apart. Aligned by the mean electrostatic potential, HSE06's valence-band top lies 0.56 eV below r²SCAN+rVV10's, and its conduction-band bottom 0.31 eV above r²SCAN+rVV10's, whose gap is 5.85 eV with the supercell's settings. The 4f electrons of Er are held in the core, so any band edge, level or trapping that they would bring is left out. Unless it is said below, a deep level stays put while those edges move, so its depth changes by that edge's shift.", "The defect's levels aren't settled, since at a charge of −3 a run didn't finish or didn't settle.", "The study goes on without counting those runs of the defect, so none of the numbers below is settled. As the Fermi level rises through the gap, the defect's charge goes from +1 to 0, then −1, then −2. (+1/0) lies 1.21 eV above the valence-band top and 5.50 eV below the conduction-band bottom. (0/−1) lies 1.78 eV above the valence-band top and 4.93 eV below the conduction-band bottom. (−1/−2) lies 5.81 eV above the valence-band top and 0.90 eV below the conduction-band bottom.", "At a charge of −1, with two unpaired electrons and 85% of the atoms' spin on one Ni, it has 6 Cl at 2.44 Å, where Er had 6 Cl at 2.59 Å. At a charge of −2, with one unpaired electron and 95% of the atoms' spin on one Ni, it has 6 Cl at 2.53 to 2.63 Å, where Er had 6 Cl at 2.59 Å. At a charge of 0, with one unpaired electron and 74% of the atoms' spin on one Ni, it has 6 Cl at 2.25 to 2.50 Å, where Er had 6 Cl at 2.59 Å. At a charge of +1, it has 6 Cl at 2.23 Å, where Er had 6 Cl at 2.59 Å.", "Formation energy, not settled: −0.24 eV with the Fermi level in mid-gap (0.12 eV at the valence-band top and −4.50 eV at the conduction-band bottom), under the conditions of growth that favour the defect most, with chemical potentials, counted from the elements at 0 K, of −1.35 eV for Ni and −8.23 eV for Er, in equilibrium with Cl₂ gas at 1000 K and 1 bar, solid NaCl from the Materials Project, solid CsCl from the Materials Project and solid CsNiCl₃ from the Materials Project. Where the energy is below zero, the defect would form until it had moved the Fermi level.", "At a charge of 0 the defect can capture an electron from the conduction-band bottom, which frees 4.93 eV. Its luminescence isn't settled, since its levels aren't, so these numbers are only for information. The atoms then move, by 4.3 amu^½ Å in mass-weighted distance, and give 1.14 eV to phonons, so the emission peaks at 3.79 eV. Of that relaxation, 0.39 eV is the correction for the cell's size, mostly for the ions' polarisation beyond it. The motion and its forces are only those within the cell. By the forces that set off that motion, the phonons' mean energy is 31 meV, and so the Huang–Rhys factor is 37. That makes the band 0.44 eV wide at half its height in the cold, and 0.61 eV at 300 K. The two states' parabolas cross 3.1 eV up, which is the classical barrier to capture without light. Any error in HSE06's gap passes into these energies.", "At a charge of −3 at least one starting structure didn't settle, or rearranged the whole cell, and is left out. Where Ni has a partly filled d or f shell, its levels are less sure, since r²SCAN misplaces such a shell."]}, "run_times": {"this_property": ["Our DFT code, r²SCAN single point, 2 runs (10 atoms): 7 s (3×3×3 k-mesh) and 7 s (5×5×5 k-mesh) on 4 vCPUs (AMD EPYC).", "Our DFT code, r²SCAN single point with band energies, 3 runs (10 atoms): from 7 s (3×3×3 k-mesh, bands at 2 k-points) to 10 s (3×3×3 k-mesh, bands at 20 k-points) on 4 vCPUs (AMD EPYC), summing to 26 s.", "Our DFT code, HSE06 single point (10 atoms, 16 k-points): 16 s on 16 vCPUs (AMD EPYC).", "Our DFT code, r²SCAN DFPT Γ-point phonons, permittivity and Born charges with their ground state (10 atoms, 3×3×3 k-mesh, 4×4×4 k-mesh for the field's response in a reduced basis, 10×10×10 k-mesh for the sum of the electric susceptibility): 4.0 min on 4 vCPUs (AMD EPYC).", "pydefect, finite-size charge corrections, 33 runs: 2 to 5 s each on 4 vCPUs, summing to 89 s.", "Its runs, timed or not, include those on the perfect crystal, and any on an element, but not those behind its hull of competing phases."]}}